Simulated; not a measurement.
{"formula": "Cs4CeNp3Se8", "space_group": "R-3m", "property": "electric field gradients and quadrupole couplings", "method": {"name": "r²SCAN+rVV10", "program": "dft", "known_error": "In our tests on 74 crystals, none a known magnet or with a U, 83 quadrupole couplings lay typically 10% from the measured ones, but small ones can be far off, and in four salts with nearly degenerate d orbitals Fe's Mössbauer splittings were mostly 1.6 to 3 times too large."}, "notes": ["The gradients are for atoms at rest. Vzz is the tensor's principal value of largest size. A coupling is the size of eQVzz/h, for the isotope's tabulated quadrupole moment Q (Stone, IAEA, INDC(NDS)-0833, 2021). A site's number counts its element's sites in the structure's order.", "Spin–orbit coupling is left out, which can move the gradients at and beside Ce and Np. In our tests it moved some heavy elements' by next to nothing, and Bi's in Bi₂Se₃ by over half.", "The gradients are those of the magnetic state, whose order, uneven filling of the orbitals or slight distortion can give a site a gradient or an asymmetry that the structure's symmetry forbids. Where it makes a site's atoms differ, the largest is given. An NQR line leaves out the hyperfine field of that order, which would split it.", "The remaining notes are on the crystal's structure and ground state.", "r²SCAN leaves the 4f electron of trivalent Ce at the Fermi level, which can make an insulator a metal. A partly filled 4f shell has several states in r²SCAN, and a calculation can end in one that is up to 0.1 eV per atom above the lowest.", "A partly filled 5f shell has several states in r²SCAN, and a calculation can end in one that is up to 0.1 eV per atom above the lowest, with another gap and another ranking of the magnetic orders.", "The ground state's moments on neptunium are the spins alone, without the orbital moments that spin–orbit coupling brings. The real moments on neptunium, and their order, may be quite different, or they may vanish.", "r²SCAN puts the filled 5f levels of neptunium too high and the empty ones too low, so the real gap may be much wider than r²SCAN's.", "r²SCAN+rVV10 can choose the wrong magnetic order, or give one to a crystal that really has none."], "structure": {"cell": {"a": 8.725, "c": 24.926}, "sites": [["Cs", "3a", 0, 0, 0], ["Cs", "9e", 0.5, 0, 0], ["Ce", "3b", 0, 0, 0.5], ["Np", "9d", 0.5, 0, 0.5], ["Se", "6c", 0, 0, 0.2298], ["Se", "18h", 0.1654, 0.8346, 0.1032]], "relaxed_in": "r²SCAN+rVV10", "starting_structure": "a calculated one from the Alexandria database"}, "values": {"sites": {"Cs1": {"Vzz_1e21_V_per_m2": -13.1, "asymmetry": 0.0, "Vzz_axis": "along c", "isotope": "133Cs", "quadrupole_coupling_size_MHz": 1.09, "highest_NQR_line_MHz": 0.233}, "Cs2": {"Vzz_1e21_V_per_m2": -12.8, "asymmetry": 0.02, "Vzz_axis": "along c", "isotope": "133Cs", "quadrupole_coupling_size_MHz": 1.06, "highest_NQR_line_MHz": 0.227}, "Ce": {"Vzz_1e21_V_per_m2": null}, "Np": {"Vzz_1e21_V_per_m2": null}, "Se1": {"Vzz_1e21_V_per_m2": 0.098, "asymmetry": 0.0}, "Se2": {"Vzz_1e21_V_per_m2": -1.03, "asymmetry": 0.3}}}, "ground_state": {"method": "r²SCAN+rVV10", "program": "dft", "energy_above_hull_meV_per_atom": 0, "magnetic_order": "antiferromagnetic", "kind_of_order_is_decided_in_this_method": false}, "notes_on_the_results": {"notes": ["In 10²¹ V/m², Vzz comes out as +3.32 (asymmetry 0.00) at Ce and +12.2 (asymmetry 0.14) at Np. That isn't given as a value, since the f shell may be partly filled, and this calculation can't be relied on for which of its orbitals are filled."]}, "run_times": {"this_property": ["r²SCAN+rVV10 single point with electric field gradients (32 atoms, 49 k-points, spin-polarised): 14 min on 16 vCPUs (Intel Xeon)."]}}